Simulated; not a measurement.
{"formula": "Ag5(AsO4)F2", "space_group": "Amm2", "property": "Seebeck coefficient against doping and temperature", "of": {"carriers": "electrons"}, "method": {"name": "Boltzmann equation at a constant relaxation time, on r²SCAN's bands with spin–orbit coupling", "program": "The DFT code and BoltzTraP2 26.3.1", "known_error": "In our tests on six undoped semimetals at 300 K, it had the wrong sign in four, and missed the measured coefficients by 9 to 177 μV/K. In later tests with the DFT code on ScAs and WSi₂, whose bands overlap by over 1 eV, it had the right signs, and missed their small coefficients by up to 7 μV/K. In our tests on 18 doped crystals with gaps under 1 eV in r²SCAN, it missed 76 measured coefficients by 24 μV/K in the median, and nine in ten by under 100."}, "notes": ["BoltzTraP2 interpolated the bands from 179 k-points that symmetry leaves distinct, and misses further points near the edges by about 1 meV.", "The undoped values hang on the gap, and the coefficient above all on the assumption that electrons and holes have the same relaxation time.", "Each mass is that of one parabolic band with as many electrons and the same conductivity or Seebeck coefficient. Those are of the electrons alone, and count the undoped crystal's own among them.", "The values without an axis are for grains of all orientations side by side.", "While one sign of carrier conducts, the coefficient depends on how the relaxation time changes with energy, and not on its length. The second set of values has scattering in proportion to the density of states, which in doped crystals missed measurements by more, nearly always falling short, and sometimes had the wrong sign.", "Doping only moves the Fermi level in the static crystal's bands, which is crude at 10²¹ per cm³. Phonon drag and polarons are left out, and whether the crystal can be so doped or so heated isn't calculated.", "The remaining notes are on the crystal's structure and ground state.", "r²SCAN puts Cu's and Ag's filled d levels too high, so such a compound's gap is typically 0.8 to 1.5 eV too narrow, and can close."], "caution": "Some of these results are doubtful; see the notes after them.", "values": {"net_doping_per_cm3": [1e+18, 1e+19, 1e+20, 1e+21], "seebeck_coefficient_microvolt_per_K": {"300 K": [-86, -116, -51, null], "600 K": [-70, -80, -90, null], "900 K": [-74, -78, -97, null]}, "seebeck_coefficient_with_scattering_by_density_of_states_microvolt_per_K": {"300 K": [-136, -110, -29, null], "600 K": [-110, -105, -59, null], "900 K": [-101, -99, -76, null]}, "seebeck_coefficient_by_axis_microvolt_per_K": {"a": {"300 K": [-40, -96, -51, null], "600 K": [-30, -45, -87, null], "900 K": [-40, -45, -84, null]}, "b": {"300 K": [-164, -144, -51, null], "600 K": [-136, -134, -94, null], "900 K": [-129, -128, -113, null]}, "c": {"300 K": [-93, -118, -51, null], "600 K": [-79, -87, -90, null], "900 K": [-83, -86, -100, null]}}, "conductivity_over_relaxation_time_1e18_per_ohm_m_s": {"300 K": [0.82, 1.1, 7.1, null], "600 K": [3.2, 3.4, 7.3, null], "900 K": [6.4, 6.5, 9.1, null]}, "conductivity_over_relaxation_time_by_axis_1e18_per_ohm_m_s": {"a": {"300 K": [1.1, 1.5, 9.0, null], "600 K": [4.4, 4.6, 9.2, null], "900 K": [8.7, 8.8, 12, null]}, "b": {"300 K": [0.59, 0.89, 5.8, null], "600 K": [2.3, 2.5, 5.9, null], "900 K": [4.6, 4.8, 7.2, null]}, "c": {"300 K": [0.76, 1.1, 6.6, null], "600 K": [3.0, 3.1, 6.8, null], "900 K": [5.8, 6.0, 8.4, null]}}, "undoped_seebeck_coefficient_microvolt_per_K": {"300 K": -80, "600 K": -69, "900 K": -74}, "undoped_seebeck_coefficient_with_scattering_by_density_of_states_microvolt_per_K": {"300 K": -139, "600 K": -110, "900 K": -101}, "undoped_seebeck_coefficient_by_axis_microvolt_per_K": {"a": {"300 K": -31, "600 K": -28, "900 K": -39}, "b": {"300 K": -166, "600 K": -136, "900 K": -129}, "c": {"300 K": -88, "600 K": -78, "900 K": -83}}, "undoped_conductivity_over_relaxation_time_1e18_per_ohm_m_s": {"300 K": 0.8, "600 K": 3.2, "900 K": 6.4}, "undoped_conductivity_over_relaxation_time_by_axis_1e18_per_ohm_m_s": {"a": {"300 K": 1.1, "600 K": 4.4, "900 K": 8.6}, "b": {"300 K": 0.57, "600 K": 2.3, "900 K": 4.6}, "c": {"300 K": 0.74, "600 K": 2.9, "900 K": 5.8}}, "undoped_carriers_of_each_sign_per_cm3": {"300 K": 8.6e+18, "600 K": 3.7e+19, "900 K": 7.9e+19}, "fermi_level_above_the_conduction_band_bottom_eV": {"300 K": [0.03, 0.05, 0.21, null], "600 K": [0.09, 0.1, 0.2, null], "900 K": [0.14, 0.15, 0.22, null]}, "conductivity_mass_in_electron_masses": {"300 K": [0.36, 0.36, 0.4, null], "600 K": [0.38, 0.39, 0.4, null], "900 K": [0.41, 0.41, 0.42, null]}, "seebeck_mass_in_electron_masses": {"300 K": [0.35, 0.35, 0.37, null], "600 K": [0.36, 0.36, 0.37, null], "900 K": [0.38, 0.38, 0.38, null]}, "highest_power_factor_over_relaxation_time_1e10_W_per_m_K2_s": {"300 K": 2.2, "600 K": 6.0, "900 K": 11}, "doping_at_that_power_factor_per_cm3": {"300 K": 3e+19, "600 K": 1e+20, "900 K": 3e+20}, "seebeck_coefficient_at_that_power_factor_microvolt_per_K": {"300 K": -94, "600 K": -82, "900 K": -81}, "with_a_coefficient_of_at_least_100_microvolt_per_K": {"highest_power_factor_over_relaxation_time_1e10_W_per_m_K2_s": {"300 K": 2.2}, "doping_at_that_power_factor_per_cm3": {"300 K": 3e+19}, "seebeck_coefficient_at_that_power_factor_microvolt_per_K": {"300 K": -100}}, "gap_of_these_bands_eV": 0.07}, "structure": {"cell": {"a": 6.999, "b": 8.876, "c": 5.589}, "sites": [["Ag", "2a", 0, 0, 0], ["Ag", "8f", 0.2524, 0.1676, 0.3994], ["As", "2b", 0.5, 0, 0.8868], ["O", "4c", 0.3073, 0, 0.0715], ["O", "4e", 0.5, 0.1576, 0.7152], ["F", "4d", 0, 0.1876, 0.6691]], "relaxed_in": "r²SCAN", "starting_structure": "a calculated one from the Alexandria database"}, "ground_state": {"method": "r²SCAN", "program": "dft", "energy_above_hull_meV_per_atom": 24, "magnetic_order": "none"}, "notes_on_the_results": {"notes": ["The undoped crystal's own electrons and holes change the coefficient by 10 μV/K or more up to 10¹⁹ per cm³ at 300 K, up to 10¹⁹ at 600 K and up to 10²⁰ at 900 K, and the second set's often at heavier doping and lower temperature too. Those values hang on the gap, and on giving electrons and holes the same relaxation time. r²SCAN usually makes a gap too narrow. HSE06 gives these bands a gap of 1.15 eV.", "The bands have a gap of 0.07 eV, against a gap of 0.09 eV without spin–orbit coupling. A narrow gap or an overlap can change much with the method, and these results with it.", "Within 0.3 eV of their bottom, the conduction bands have minima at Γ (one valley).", "A null Seebeck coefficient at one doping is where the Fermi level would lie over 0.5 eV beyond the gap, which wasn't calculated.", "The highest power factor is sought among the dopings of 10¹⁷ to 10²¹ per cm³ that give the coefficient the carriers' own sign, and leave the Fermi level within 0.5 eV of the gap. At 300, 600 and 900 K its coefficient is under 100 μV/K in size, so the carriers' own conduction of heat would leave a poor thermoelectric."]}, "run_times": {"this_property": ["r²SCAN+SOC single point with band energies, 3 runs (12 atoms, 320 k-points): from 38 s (bands at 29 k-points) to 53 s (bands at 52 k-points) on 16 vCPUs, summing to 2.3 min.", "BoltzTraP2, band interpolation and Boltzmann transport (12 atoms, 18 bands, 179 irreducible k-points): 7 s on 4 vCPUs (Intel Xeon).", "BoltzTraP2, band interpolation and search for valleys (12 atoms, 18 bands, 179 irreducible k-points): 2 s on 4 vCPUs (Intel Xeon).", "Together these used 38 vCPU-minutes."]}}